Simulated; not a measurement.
{"formula": "In2Se3", "space_group": "Imm2", "property": "point defect", "of": {"defect": "Br on Se's site", "site": ["Se", "2a", 0, 0, 0.2767]}, "method": {"name": "HSE06 supercell at one k-point, with the atoms held where r²SCAN+rVV10 left them after a search in PBEsol, and corrected for its size", "program": "VASP 6.6.1, with our DFT code for the band gap and the permittivities, and pydefect 0.10.1 for the correction"}, "notes": ["Charges from +1 to −1 were calculated, in a supercell of 50 atoms whose images lie 12.3 Å apart. There, at one mean-value k-point, away from Γ, VASP relaxed twelve defect structures with PBEsol, and then, with r²SCAN+rVV10, the best at each charge that the defect held. A relaxation stops, often at its first step in the second functional, once it is predicted to gain under 4 meV more in the first or 8 meV in the second, and that gain is counted. One that runs out of steps may have up to 50 meV left. The size correction (after Kumagai and Oba) uses a static permittivity of 9.5 to 16.2 by axis. Of two sites it is on the one that is lowest at a charge of +1, by 0.56 eV in PBEsol. Its other charges were started only there, and on another site its levels may differ.", "Only the nearest neighbours are listed, so longer bonds may be left out.", "A shallow level's depth isn't the hybrid's own, since the model takes its mass and permittivity from the study in r²SCAN."], "caution": "The crystal's structure or ground state is in some doubt; see the notes after the results.", "structure": {"cell": {"a": 4.084, "b": 12.31, "c": 5.777}, "sites": [["In", "4d", 0, 0.1584, 0], ["Se", "2a", 0, 0, 0.2767], ["Se", "4d", 0, 0.3473, 0.2102]], "relaxed_in": "r²SCAN+rVV10", "starting_structure": "a guess, made by putting other elements into another crystal's structure, and relaxing or resizing it with learned potentials"}, "values": {"host_band_gap_eV": 1.13, "stable_charges": [1, 0], "transition_levels": [{"charges": "+1/0", "above_valence_band_eV": 1.12, "below_conduction_band_eV": 0.01, "kind": "shallow donor"}]}, "ground_state": {"method": "r²SCAN+rVV10", "program": "our DFT code", "energy_above_hull_meV_per_atom": 14, "magnetic_order": "none"}, "notes_on_the_results": {"notes": ["VASP then ran HSE06 on three of the defect's structures and on the perfect cell, with the atoms held. Those are the states that were stable in r²SCAN or might become so, and the hybrid hasn't tested any other charge. The valence-band top is the perfect cell's highest level, moved by r²SCAN's step from its k-point to the true top, and the gap of 1.1 eV is HSE06's by our DFT code.", "As the Fermi level rises through the gap, the defect's charge goes from +1 to 0. (+1/0) is shallow: no deeper state of its electron was found, and a hydrogen-like model with a calculated band mass of 0.15 free-electron masses binds it by roughly 0.015 eV. No negative state was found to be stable in the gap (though the crossing (+1/−1) lies only 0.29 eV inside the conduction band).", "Counting from the valence-band top, the study from r²SCAN+rVV10's energies, in the same gap, has (+1/0) shallow, about 0.015 eV from the conduction-band bottom by a hydrogen-like model.", "At a charge of +1, it has 2 In at 2.66 Å, where Se had 2 In at 2.52 Å, and lies 0.3 Å off the site.", "The remaining notes are on the crystal's structure and ground state.", "The crystal lies 14 meV per atom above another structure of this formula, one built by analogy with a form of In₂S₃, in space group I4_1/amd.", "Another structure of this formula, a measured one (COD 2106380) in space group P6_1, lies 10 meV per atom below the crystal.", "At its size, the gap in r²SCAN+rVV10 is typically 20 to 40% too narrow, by our tests, and can be under half the real one."], "on_the_method": {"known_error": "Twenty donors' levels were 0.13 eV from measured ones on average, but the eight deeper than 0.1 eV were 0.3 off and the worst 1.2."}}, "run_times": {"this_property": ["Our DFT code, r²SCAN single point, 2 runs (5 atoms): 4 s (64 k-points) and 12 s (243 k-points) on 4 vCPUs.", "Our DFT code, r²SCAN single point with band energies, 2 runs (5 atoms, 144 k-points): 8 s (bands at 8 k-points) and 21 s (bands at 163 k-points) on 4 vCPUs.", "Our DFT code, HSE06 single point with band energies (5 atoms, 135 k-points, bands at 1 k-point): 65 s on 16 vCPUs (Intel Xeon).", "Our DFT code, r²SCAN single point with band energies (5 atoms, 135 k-points, bands at 4 k-points): 9 s on 4 vCPUs (Intel Xeon).", "Our DFT code, r²SCAN DFPT Γ-point phonons, permittivity and Born charges with their ground state (5 atoms, 243 k-points, further k-points of its own for the field's response): 67 s on 16 vCPUs (Intel Xeon).", "pydefect, finite-size charge corrections, 16 runs: 2 to 3 s each on 4 vCPUs, summing to 41 s.", "Its runs, timed or not, include those on the perfect crystal, and the semilocal search for the defect's structures."]}}